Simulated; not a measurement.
{"formula": "KTl2AlF6", "space_group": "Fm-3m", "property": "band gap under pressure", "method": {"name": "r²SCAN, from cells of slightly less and more volume with the shape and atoms relaxed, at 0 K", "program": "dft", "known_error": "In our tests of r²SCAN on nine mostly stiff crystals without moments, the gap's dE/d ln V was on average 1.0 eV from the measured one and its dE/dP 7 meV per GPa, though a soft crystal's error per GPa can be many times that."}, "notes": ["The slopes leave out spin–orbit coupling, which can change them.", "The remaining notes are on the crystal's structure and ground state.", "Without spin–orbit coupling, the gap in r²SCAN of a halide of Tl or Pb is typically about 10% too narrow.", "With spin–orbit coupling a gap in r²SCAN is usually too narrow, so it needn't be nearer the real one than the gap without."], "caution": "Some of these results are doubtful; see the notes after them.", "structure": {"cell": {"a": 8.656}, "sites": [["K", "4a", 0, 0, 0], ["Tl", "8c", 0.25, 0.25, 0.25], ["Al", "4b", 0.5, 0.5, 0.5], ["F", "24e", 0.2905, 0, 0]], "relaxed_in": "r²SCAN", "starting_structure": "a calculated one from the Open Quantum Materials Database"}, "values": {"gap_slope_with_pressure_meV_per_GPa": -7.7, "gap_slope_with_log_volume_eV": 0.38, "least_direct_gap_slope_with_log_volume_eV": 0.38, "hydrostatic_bulk_modulus_GPa": 48.9}, "ground_state": {"method": "r²SCAN", "program": "dft", "energy_above_hull_meV_per_atom": 0, "band_gap_eV": 5.03, "band_gap_with_spin_orbit_eV": 4.77, "magnetic_order": "none"}, "notes_on_the_results": {"notes": ["With 2% less and more volume (steps of 0.02 in ln V), and the shape and atoms relaxed, the pressure changes by +1.03 and −0.92 GPa, which is a bulk modulus of 48.9 GPa.", "The r²SCAN gap changes by −9 meV when squeezed and by +7 meV when stretched, so dE/d ln V is 0.38 eV and dE/dP is −7.7 meV per GPa.", "The gap stays direct, so the least direct gap has nearly the same slope.", "In this method a strain lowers the structure's energy, so it is mechanically unstable, and these results are for it with its symmetry kept.", "A slope of under 1 eV in the volume is within the method's error, so even its sign is unsure."]}, "run_times": {"this_property": ["r²SCAN relaxation in a fixed cell, 3 runs (10 atoms, 6×6×6 k-mesh): from 13 s (1 step) to 30 s (3 steps) on 4 vCPUs (Intel Xeon), summing to 65 s.", "r²SCAN single point with band energies, 3 runs (10 atoms, 4×4×4 k-mesh, bands at 22 k-points): 8 s each on 4 vCPUs (Intel Xeon), summing to 24 s.", "Together these used 5.9 vCPU-minutes."]}}